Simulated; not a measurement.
{"formula": "SrBi2Ta2O9", "space_group": "I4/mmm", "property": "core-level binding energy in X-ray photoemission", "of": {"line": "Bi 4f7/2"}, "method": {"name": "HSE06 without the valence electrons' spin–orbit coupling, with a core electron taken out of one atom in a supercell of 112 atoms, and the valence electrons relaxed (ΔSCF)", "program": "dft", "known_error": "In our tests without moments, this calculation in HSE06 put 15 measured lines of elements past Ti too low by 0.4 to 2.8 eV, so only differences between one element's crystals should be set against measurements."}, "notes": ["The hole leaves the supercell charged. The DFT code adds 0.32 eV for its periodic images, with the electrons' permittivity of 5.2 to 5.6 that it gives in r²SCAN.", "Counted from the valence band's top, an energy tells as much of that top as of the atom's charge, and a spectrum that is counted from the Fermi level would lie higher.", "The energies are the calculation's own, with no measured line to set their scale. In the supercell, the DFT code's search for a lower state of the electrons was off. Satellites, vibrations and surfaces are left out.", "The remaining notes are on the crystal's structure and ground state.", "A real form can lie above another if it is made at high pressure or temperature. DFT can also misrank two forms, as r²SCAN puts rutile above anatase, and hcp Co above bcc.", "With spin–orbit coupling a gap in r²SCAN is usually too narrow, so it needn't be nearer the real one than the gap without."], "structure": {"cell": {"a": 3.905, "c": 24.673}, "sites": [["Sr", "2a", 0, 0, 0], ["Bi", "4e", 0, 0, 0.2005], ["Ta", "4e", 0, 0, 0.4138], ["O", "2b", 0, 0, 0.5], ["O", "4d", 0, 0.5, 0.25], ["O", "4e", 0, 0, 0.3377], ["O", "8g", 0, 0.5, 0.0774]], "relaxed_in": "r²SCAN", "starting_structure": "a calculated one from the Materials Project"}, "values": {"binding_energy_from_the_valence_band_top_eV": 155.77, "counted_from": "the valence band's top"}, "ground_state": {"method": "r²SCAN", "program": "dft", "energy_above_hull_meV_per_atom": 21, "magnetic_order": "none"}, "notes_on_the_results": {"notes": ["The same calculation in plain r²SCAN gives 157.66 eV. Part of that difference is the core's own, and alike in all of the element's crystals.", "The remaining notes are on the crystal's structure and ground state.", "The crystal lies 21 meV per atom above another structure of this formula, a measured one (COD 1525918) in space group Cmc2_1.", "Without spin–orbit coupling, a wide gap in r²SCAN of an oxide of Bi is typically within about 10% of the measured edge of absorption."]}, "run_times": {"this_property": ["HSE06 single point (14 atoms, 32 k-points): 39 s on 16 vCPUs (Intel Xeon).", "r²SCAN DFPT permittivity and Born charges with their ground state (14 atoms, 128 k-points, further k-points of its own for the field's response): 11 s on 16 vCPUs (AMD EPYC).", "pydefect, image-charge correction: 2 s on 4 vCPUs (AMD EPYC).", "HSE06 ΔSCF core-level binding energy from a ground state and a spin-polarised core-hole run (112 atoms, 4 k-points): 22 min on 32 vCPUs (AMD EPYC).", "r²SCAN single point (14 atoms, 32 k-points): 8 s on 4 vCPUs (AMD EPYC).", "r²SCAN ΔSCF core-level binding energy from a ground state and a spin-polarised core-hole run (112 atoms, 4 k-points): 3.0 min on 16 vCPUs (AMD EPYC).", "Together these used 13 vCPU-hours."]}}